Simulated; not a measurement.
{"material": "Tl(0001) on WO₃(010) (monoclinic tungsten trioxide structure)", "family": "metal films on ceramics with which they would react", "design": {"metal": "Tl(0001)", "substrate": "WO3(010)"}, "interface": "Tl(0001) on WO₃(010) (monoclinic tungsten trioxide structure)", "metal_structure": "hcp", "model": "A clean film on a clean face, at 0 K. It is strained to a common cell with at least six of its atoms to a layer, and never to a smaller one or a multiple of that, even where the two lattices match, so it usually meets the face at many different sites. The work of adhesion is the work to part them, or twice the metal's surface energy if that is less. The contact angle follows from it by the Young–Dupré equation.", "method": "r²SCAN+rVV10 with PAW at 450 eV, in the DFT code. The learned potential PET-MAD searched for the face's reconstruction and the film's placing, and DFT relaxed the lowest that it found, with the ceramic's lower half held and the film's outer layers rigid. There is no dipole correction. Each material's crystal and surface energy, and an insulator's band edges, were calculated once beforehand, and aren't among this design's timed runs.", "check_against_measurements": {"summary": "This method failed its check. On 45 pairs that would react, changes in the work of adhesion were 1.3 J/m² from those of liquid drops, mostly read at second hand, where 0.45 was allowed and predicting none gives 0.94. Under half of the large changes had the right sign. The drops' works were divided by 0.78, for temperature. A real drop lies on the products of its reaction, while this film lies on the unreacted crystal. The angle was not scored, and the height and any barrier are unchecked.", "properties": {}}, "known_limit": "The work to part is the strained film's, while the metal's surface energy is the unstrained one. The contact angle, the cap on the work of adhesion and any interface energy therefore mix the two, and may be biased where the strain changes the film's area by over 5%, as it does in this cell. The size of that bias wasn't calculated.", "warnings": ["To fit the cell, the film is strained by over 7% in one direction, far more than a thick film would hold. The work to part is that strained film's, while the metal's surface energy, which sets the contact angle and caps the work of adhesion, is the unstrained one.", "A barrier below about 1 eV may be no barrier at all, since r²SCAN's Fermi level stops near its own conduction edge, which lies up to 0.8 eV below HSE06's.", "There is no Hubbard U, and no spin unless the metal is a magnet, so electrons that pass to the oxide's cations are poorly described."], "work_of_adhesion_J_per_m2": 0.61, "work_to_part_J_per_m2": 0.61, "work_to_part_before_sides_relax_J_per_m2": 0.82, "work_to_part_by_PET_MAD_J_per_m2": 0.46, "given_back_as_sides_relax_J_per_m2": {"film": 0.04, "ceramic": 0.18}, "contact_angle_degrees": 72, "metal_surface_energy_J_per_m2": 0.47, "ceramic_surface_energy_mean_of_both_faces_J_per_m2": 0.78, "first_layer_above_highest_ceramic_atom_angstrom": 1.74, "first_layer_to_nearest_ceramic_atom": {"Tl–O": {"least_angstrom": 2.56, "mean_angstrom": 2.89, "film_atoms": 10, "film_atoms_near_the_least": 8, "near_means_within_angstrom": 0.35}, "Tl–W": {"least_angstrom": 3.87, "mean_angstrom": 4.08, "film_atoms": 10, "film_atoms_near_the_least": 8, "near_means_within_angstrom": 0.35}}, "in_the_top_angstrom_of_a_cell_of_the_bare_face": "2 O", "area_angstrom2": 110.9, "film_principal_strains": [0.0771, -0.0238], "angle_as_laid_between_film_shortest_in_plane_bond_and_face_shortest_repeat_degrees": 0.0, "k_mesh": [4, 2, 1], "electron_barrier_with_HSE06_edges_eV": 0.13, "ceramic_HSE06_gap_on_its_mesh_eV": 3.1, "barrier_range_over_the_middle_atoms_eV": 0.48, "barrier_definition": "The bulk's HSE06 conduction edge, lined up on the electrostatic potential at the slab's middle atoms, less the slab's r²SCAN+rVV10 Fermi level. The range is the span of those atoms' line-ups. That span is between single sites of a thin, relaxed slab, and isn't the mean's error. In 173 test designs the innermost atoms alone moved the mean by at most about 0.25 eV.", "bulk_HSE06_and_r2SCAN_edges_seconds_on_16_CPUs": 1172, "crystals": ["WO₃ is indexed in P21/c, with a = 7.277 Å, b = 7.432 Å, c = 10.402 Å, β = 132.9°, as DFT relaxed it. It started from the Crystallography Open Database's entry 2106382, which PET-MAD relaxed first."], "structure_relaxed_by_PET_MAD": {"cell_angstrom": [[-4.955, 5.329, 0.0], [-10.892, -10.657, 0.0], [0.0, 0.0, 36.941]], "elements": ["O", "O", "O", "O", "O", "O", "O", "O", "O", "O", "W", "W", "O", "O", "W", "W", "W", "W", "O", "O", "W", "W", "O", "O", "O", "O", "O", "O", "O", "O", "O", "O", "O", "O", "O", "O", "O", "O", "O", "O", "O", "O", "W", "W", "O", "O", "W", "W", "W", "W", "O", "O", "W", "W", "O", "O", "O", "O", "O", "O", "O", "O", "O", "O", "O", "O", "O", "O", "O", "O", "O", "O", "O", "O", "W", "W", "O", "O", "W", "W", "W", "W", "O", "O", "W", "W", "O", "O", "O", "O", "O", "O", "O", "O", "O", "O", "O", "O", "O", "O", "O", "O", "O", "O", "O", "O", "W", "W", "O", "O", "W", "W", "W", "W", "O", "O", "W", "W", "O", "O", "O", "O", "O", "O", "O", "O", "O", "O", "Tl", "Tl", "Tl", "Tl", "Tl", "Tl", "Tl", "Tl", "Tl", "Tl", "Tl", "Tl", "Tl", "Tl", "Tl", "Tl", "Tl", "Tl", "Tl", "Tl", "Tl", "Tl", "Tl", "Tl", "Tl", "Tl", "Tl", "Tl", "Tl", "Tl", "Tl", "Tl", "Tl", "Tl", "Tl", "Tl", "Tl", "Tl", "Tl", "Tl"], "positions_angstrom": [[-7.886, 0.267, 5.506], [-13.332, -5.062, 5.506], [-4.631, 2.788, 5.5], [-10.078, -2.541, 5.5], [-6.612, -3.973, 7.449], [-12.058, -9.302, 7.449], [-1.372, -1.205, 7.168], [-6.818, -6.534, 7.168], [-6.393, -1.299, 7.172], [-11.839, -6.628, 7.172], [-2.588, -0.074, 7.977], [-8.034, -5.403, 7.977], [-6.269, 1.454, 7.33], [-11.715, -3.875, 7.33], [-5.461, -2.696, 7.947], [-10.907, -8.024, 7.947], [-4.825, 2.874, 7.171], [-10.271, -2.454, 7.171], [-3.939, -1.248, 7.955], [-9.386, -6.576, 7.955], [-7.607, 0.231, 7.167], [-13.053, -5.098, 7.167], [-3.675, 1.396, 7.634], [-9.122, -3.933, 7.634], [-3.988, -3.794, 7.674], [-9.434, -9.123, 7.674], [-14.489, -6.492, 7.599], [-9.043, -1.163, 7.599], [-5.77, -2.612, 9.642], [-11.216, -7.94, 9.642], [-2.152, -0.018, 9.65], [-7.598, -5.347, 9.65], [-7.35, 0.025, 9.49], [-12.796, -5.304, 9.49], [-5.255, 2.887, 9.48], [-10.701, -2.441, 9.48], [-4.104, -1.154, 11.272], [-9.55, -6.483, 11.272], [-3.635, 1.543, 11.218], [-9.081, -3.785, 11.218], [-3.922, -3.795, 11.185], [-9.368, -9.124, 11.185], [-2.76, -0.066, 11.748], [-8.206, -5.394, 11.748], [-9.214, -1.071, 11.279], [-14.661, -6.399, 11.279], [-5.391, -2.744, 11.793], [-10.837, -8.072, 11.793], [-4.925, 2.899, 11.188], [-10.371, -2.43, 11.188], [-11.989, -9.434, 11.836], [-6.543, -4.106, 11.836], [-7.568, 0.192, 11.204], [-13.015, -5.136, 11.204], [-6.404, 3.903, 11.801], [-11.85, -1.425, 11.801], [-6.691, -1.37, 11.801], [-12.137, -6.699, 11.801], [-6.222, 1.307, 11.624], [-11.668, -4.022, 11.624], [-4.888, -2.607, 13.429], [-10.335, -7.936, 13.429], [-2.996, 0.11, 13.436], [-8.442, -5.219, 13.436], [-8.197, 0.11, 13.567], [-13.643, -5.219, 13.567], [-4.643, 2.722, 13.574], [-10.089, -2.607, 13.574], [-6.49, -4.032, 15.333], [-11.934, -9.371, 15.342], [-1.513, -1.374, 15.19], [-6.964, -6.698, 15.167], [-6.64, -1.451, 15.187], [-12.088, -6.785, 15.172], [-2.401, 0.194, 15.734], [-7.85, -5.128, 15.702], [-6.312, 1.22, 15.191], [-11.758, -4.108, 15.176], [-5.158, -2.462, 15.75], [-10.606, -7.795, 15.727], [-5.165, 2.592, 15.194], [-10.617, -2.734, 15.191], [-4.024, -1.098, 15.715], [-9.476, -6.428, 15.71], [-7.948, -0.092, 15.238], [-13.391, -5.421, 15.236], [-3.705, 1.514, 15.828], [-9.158, -3.814, 15.826], [-3.888, -3.817, 15.799], [-9.33, -9.144, 15.793], [-14.737, -6.506, 15.738], [-9.298, -1.176, 15.738], [-5.507, -2.474, 17.502], [-10.968, -7.816, 17.485], [-2.174, 0.014, 17.49], [-7.613, -5.316, 17.462], [-7.295, -0.086, 17.361], [-12.699, -5.388, 17.342], [-5.575, 2.756, 17.358], [-11.073, -2.567, 17.35], [-3.824, -1.213, 19.294], [-9.292, -6.551, 19.199], [-3.764, 1.494, 19.198], [-9.217, -3.839, 19.074], [-8.895, 1.358, 19.218], [-14.311, -3.962, 19.204], [-2.423, 0.195, 19.618], [-7.882, -5.124, 19.55], [-9.115, -1.293, 19.101], [-14.536, -6.609, 19.043], [-5.087, -2.497, 19.61], [-10.526, -7.836, 19.549], [-5.211, 2.641, 19.028], [-10.659, -2.674, 19.009], [-11.984, -9.207, 19.588], [-6.565, -3.877, 19.599], [-7.757, -0.094, 19.014], [-13.187, -5.42, 18.989], [-6.11, 4.046, 19.83], [-11.594, -1.271, 19.794], [-6.535, -1.2, 19.864], [-11.972, -6.513, 19.857], [-6.381, 1.372, 19.586], [-11.798, -3.95, 19.635], [-4.838, -2.664, 21.347], [-10.261, -7.908, 21.314], [-2.772, 0.242, 21.348], [-8.383, -5.112, 21.254], [-14.432, -6.188, 23.27], [-9.601, -2.309, 23.331], [-13.179, -2.958, 23.058], [-11.96, -8.878, 23.129], [-4.641, 1.231, 23.126], [-8.558, 0.954, 23.059], [-6.955, -4.967, 23.384], [-10.707, -5.485, 22.399], [-2.06, -1.522, 23.237], [-6.264, -1.62, 23.189], [-12.483, -6.532, 25.934], [-7.678, -2.871, 26.08], [-11.35, -3.341, 26.017], [-14.971, -3.881, 25.977], [-2.863, 0.874, 25.989], [-6.522, 0.501, 26.03], [-10.031, -0.199, 26.097], [-9.012, -6.015, 25.82], [-5.236, 3.621, 26.076], [-4.169, -2.263, 25.858], [-14.34, -5.965, 28.683], [-9.487, -2.235, 28.683], [-13.152, -2.768, 28.683], [-11.862, -8.629, 28.683], [-4.634, 1.495, 28.683], [-8.3, 0.962, 28.683], [-7.009, -4.899, 28.683], [-10.674, -5.432, 28.683], [-2.157, -1.169, 28.683], [-5.822, -1.702, 28.683], [-12.292, -6.676, 31.441], [-7.439, -2.946, 31.441], [-11.104, -3.478, 31.441], [-14.77, -4.011, 31.441], [-2.587, 0.784, 31.441], [-6.252, 0.252, 31.441], [-9.917, -0.281, 31.441], [-8.627, -6.143, 31.441], [-5.065, 3.449, 31.441], [-3.774, -2.413, 31.441]]}, "structure_relaxed_by_DFT": {"cell_angstrom": [[-4.955, 5.329, 0.0], [-10.892, -10.657, 0.0], [0.0, 0.0, 36.941]], "elements": ["O", "O", "O", "O", "O", "O", "O", "O", "O", "O", "W", "W", "O", "O", "W", "W", "W", "W", "O", "O", "W", "W", "O", "O", "O", "O", "O", "O", "O", "O", "O", "O", "O", "O", "O", "O", "O", "O", "O", "O", "O", "O", "W", "W", "O", "O", "W", "W", "W", "W", "O", "O", "W", "W", "O", "O", "O", "O", "O", "O", "O", "O", "O", "O", "O", "O", "O", "O", "O", "O", "O", "O", "O", "O", "W", "W", "O", "O", "W", "W", "W", "W", "O", "O", "W", "W", "O", "O", "O", "O", "O", "O", "O", "O", "O", "O", "O", "O", "O", "O", "O", "O", "O", "O", "O", "O", "W", "W", "O", "O", "W", "W", "W", "W", "O", "O", "W", "W", "O", "O", "O", "O", "O", "O", "O", "O", "O", "O", "Tl", "Tl", "Tl", "Tl", "Tl", "Tl", "Tl", "Tl", "Tl", "Tl", "Tl", "Tl", "Tl", "Tl", "Tl", "Tl", "Tl", "Tl", "Tl", "Tl", "Tl", "Tl", "Tl", "Tl", "Tl", "Tl", "Tl", "Tl", "Tl", "Tl", "Tl", "Tl", "Tl", "Tl", "Tl", "Tl", "Tl", "Tl", "Tl", "Tl"], "positions_angstrom": [[-7.886, 0.267, 5.506], [-13.332, -5.062, 5.506], [-4.631, 2.788, 5.5], [-10.078, -2.541, 5.5], [-6.612, -3.973, 7.449], [-12.058, -9.302, 7.449], [-1.372, -1.205, 7.168], [-6.818, -6.534, 7.168], [-6.393, -1.299, 7.172], [-11.839, -6.628, 7.172], [-2.588, -0.074, 7.977], [-8.034, -5.403, 7.977], [-6.269, 1.454, 7.33], [-11.715, -3.875, 7.33], [-5.461, -2.696, 7.947], [-10.907, -8.024, 7.947], [-4.825, 2.874, 7.171], [-10.271, -2.454, 7.171], [-3.939, -1.248, 7.955], [-9.386, -6.576, 7.955], [-7.607, 0.231, 7.167], [-13.053, -5.098, 7.167], [-3.675, 1.396, 7.634], [-9.122, -3.933, 7.634], [-3.988, -3.794, 7.674], [-9.434, -9.123, 7.674], [-14.489, -6.492, 7.599], [-9.043, -1.163, 7.599], [-5.77, -2.612, 9.642], [-11.216, -7.94, 9.642], [-2.152, -0.018, 9.65], [-7.598, -5.347, 9.65], [-7.35, 0.025, 9.49], [-12.796, -5.304, 9.49], [-5.255, 2.887, 9.48], [-10.701, -2.441, 9.48], [-4.104, -1.154, 11.272], [-9.55, -6.483, 11.272], [-3.635, 1.543, 11.218], [-9.081, -3.785, 11.218], [-3.922, -3.795, 11.185], [-9.368, -9.124, 11.185], [-2.76, -0.066, 11.748], [-8.206, -5.394, 11.748], [-9.214, -1.071, 11.279], [-14.661, -6.399, 11.279], [-5.391, -2.744, 11.793], [-10.837, -8.072, 11.793], [-4.925, 2.899, 11.188], [-10.371, -2.43, 11.188], [-11.989, -9.434, 11.836], [-6.543, -4.106, 11.836], [-7.568, 0.192, 11.204], [-13.015, -5.136, 11.204], [-6.404, 3.903, 11.801], [-11.85, -1.425, 11.801], [-6.691, -1.37, 11.801], [-12.137, -6.699, 11.801], [-6.222, 1.307, 11.624], [-11.668, -4.022, 11.624], [-4.888, -2.607, 13.429], [-10.335, -7.936, 13.429], [-2.996, 0.11, 13.436], [-8.442, -5.219, 13.436], [-8.197, 0.11, 13.567], [-13.643, -5.219, 13.567], [-4.643, 2.722, 13.574], [-10.089, -2.607, 13.574], [-6.511, -3.996, 15.382], [-11.959, -9.334, 15.392], [-1.474, -1.332, 15.19], [-6.922, -6.656, 15.164], [-6.618, -1.404, 15.188], [-12.065, -6.736, 15.179], [-2.403, 0.18, 15.798], [-7.849, -5.144, 15.775], [-6.331, 1.267, 15.212], [-11.779, -4.061, 15.203], [-5.196, -2.454, 15.814], [-10.643, -7.782, 15.806], [-5.133, 2.619, 15.212], [-10.583, -2.707, 15.209], [-4.002, -1.111, 15.755], [-9.45, -6.44, 15.752], [-7.936, -0.048, 15.247], [-13.381, -5.377, 15.246], [-3.714, 1.508, 15.838], [-9.163, -3.818, 15.838], [-3.924, -3.817, 15.811], [-9.371, -9.146, 15.809], [-14.714, -6.508, 15.723], [-9.274, -1.178, 15.721], [-5.549, -2.459, 17.544], [-11.01, -7.792, 17.533], [-2.167, 0.014, 17.536], [-7.598, -5.322, 17.506], [-7.352, -0.08, 17.373], [-12.772, -5.383, 17.363], [-5.51, 2.827, 17.365], [-10.995, -2.485, 17.355], [-3.866, -1.191, 19.323], [-9.332, -6.52, 19.241], [-3.766, 1.508, 19.244], [-9.215, -3.829, 19.107], [-8.91, 1.39, 19.289], [-14.339, -3.924, 19.288], [-2.468, 0.189, 19.702], [-7.936, -5.133, 19.657], [-9.131, -1.251, 19.185], [-14.568, -6.564, 19.139], [-5.129, -2.496, 19.7], [-10.572, -7.814, 19.675], [-5.169, 2.713, 19.043], [-10.62, -2.61, 19.026], [-11.995, -9.211, 19.678], [-6.578, -3.882, 19.681], [-7.736, -0.032, 19.049], [-13.18, -5.354, 19.036], [-6.181, 4.032, 19.894], [-11.659, -1.287, 19.857], [-6.553, -1.188, 19.907], [-12.005, -6.511, 19.897], [-6.368, 1.387, 19.524], [-11.797, -3.937, 19.557], [-4.854, -2.617, 21.422], [-10.27, -7.854, 21.402], [-2.831, 0.244, 21.413], [-8.416, -5.093, 21.337], [-14.398, -5.949, 23.187], [-9.492, -2.301, 23.187], [-13.071, -2.738, 23.042], [-12.0, -8.758, 23.284], [-4.573, 1.406, 23.133], [-8.514, 0.984, 23.019], [-6.905, -4.859, 23.423], [-10.752, -5.478, 22.845], [-2.037, -1.463, 23.228], [-6.187, -1.472, 23.283], [-12.409, -6.616, 25.845], [-7.588, -2.864, 25.97], [-11.27, -3.459, 25.864], [-14.832, -3.909, 25.86], [-2.764, 0.761, 25.921], [-6.47, 0.515, 25.92], [-9.91, -0.312, 25.92], [-8.849, -6.049, 25.826], [-5.12, 3.553, 25.931], [-4.049, -2.329, 25.816], [-14.385, -5.997, 28.45], [-9.532, -2.267, 28.45], [-13.197, -2.8, 28.45], [-11.907, -8.661, 28.45], [-4.68, 1.463, 28.45], [-8.345, 0.93, 28.45], [-7.055, -4.931, 28.45], [-10.72, -5.464, 28.45], [-2.202, -1.201, 28.45], [-5.867, -1.734, 28.45], [-12.337, -6.708, 31.208], [-7.485, -2.978, 31.208], [-11.15, -3.51, 31.208], [-14.815, -4.043, 31.208], [-2.632, 0.752, 31.208], [-6.297, 0.22, 31.208], [-9.962, -0.313, 31.208], [-8.672, -6.175, 31.208], [-5.11, 3.417, 31.208], [-3.82, -2.445, 31.208]]}, "notes_on_the_results": {"warnings": ["By PET-MAD's energies of known phases, these two would react, by 0.09 eV an atom. This is their contact before any new phase has grown."]}, "run_times": ["search of a film's placings with PET-MAD (168 atoms): 197 s on 16 vCPUs (Intel Xeon).", "r²SCAN+rVV10 relaxation of a slab, 5 runs (40 to 168 atoms): 119 to 840 s each on 16 vCPUs (AMD EPYC, Intel Xeon).", "r²SCAN+rVV10 levels of a slab (168 atoms): 181 s on 16 vCPUs (Intel Xeon)."]}